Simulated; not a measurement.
{"formula": "RbTl2UI6", "space_group": "R3", "property": "magnetic ground state among collinear orders", "method": {"name": "r²SCAN+U (U = 1 eV on uranium)", "program": "dft", "known_error": "On oxides and halides of Ce and uranium we have tested it on only two measured magnets, which are too few to give its error."}, "notes": ["The moments are spins alone, and a site's is that within a sphere whose radius is about 0.4 of its atom's shortest bond.", "The values with spin–orbit coupling rest on a further run, with no atom moved and the spins started along c. All the others leave it out. A small change in an actinide's spin doesn't show that the coupling matters little.", "The moments on uranium are the spins alone, without the orbital moment, which opposes the spin and is usually as large or larger. The real moments on uranium, and their order, may be quite different, or they may vanish.", "In our tests on UO₂, CeO₂ and CeF₃, the gap in r²SCAN+U was about 1 to 3 eV too narrow (against the measured gaps in Chen and Kaltsoyannis, J. Phys. Chem. C 126, 11426, 2022; Lukens et al., Chemical Science, 2023; and Itoh et al., Journal of Luminescence, 2009).", "With spin–orbit coupling a gap in r²SCAN+U is usually too narrow, so it needn't be nearer the real one than the gap without."], "caution": "Some of these results are doubtful; see the notes after them.", "values": {"magnetic_order": "ferromagnetic", "kind_of_order_is_decided_in_this_method": false, "net_moment_μB_per_formula_unit": 3.0, "magnetisation_T": 0.069, "site_moments_μB": {"U": 2.87}, "with_spin_orbit": {"sizes_of_spin_moments_μB": {"U": 2.76}, "net_spin_moment_μB_per_formula_unit": 2.9}, "without_it_on_the_same_k_points": {"sizes_of_spin_moments_μB": {"U": 2.87}, "net_spin_moment_μB_per_formula_unit": 3.0}, "list_of_orders": [{"order": "parallel spins", "energy_meV_per_magnetic_atom": 0}, {"order": "spins opposed in 2/3 of the U–U pairs at 8.76 Å and 1/3 at 9.14 Å", "energy_meV_per_magnetic_atom": 0.1}, {"order": "spins opposed in none of the U–U pairs at 8.76 Å and all at 9.14 Å", "energy_meV_per_magnetic_atom": 0.1}, {"order": "spins opposed in 2/3 of the U–U pairs at 8.76 Å and 2/3 at 9.14 Å", "energy_meV_per_magnetic_atom": 0.1}]}, "structure": {"cell": {"a": 8.762, "c": 22.82}, "sites": [["Rb", "3a", 0, 0, 0], ["Tl", "3a", 0, 0, 0.1956], ["Tl", "3a", 0, 0, 0.7095], ["U", "3a", 0, 0, 0.5118], ["I", "9b", 0.0478, 0.3497, 0.1036], ["I", "9b", 0.0586, 0.6812, 0.2655]], "relaxed_in": "r²SCAN+U (U = 1 eV on uranium)", "starting_structure": "a calculated one from the Alexandria database"}, "ground_state": {"method": "r²SCAN+U", "program": "dft", "energy_above_hull_meV_per_atom": 32}, "notes_on_the_results": {"notes": ["By their coarse meshes of k-points, the list's energies can be several meV off.", "The magnetic order is undecided, since the lowest states are too close to rank with confidence. One of them has opposed spins and no net moment, and the values are for another. The spins lie 8.8 Å or more apart and hardly couple, so they would be paramagnetic at all but the lowest temperatures.", "This is the lowest state found from five collinear starts. The list's distances and energies, per U, are from rougher runs with fewer k-points, on the structure relaxed from parallel spins. With the full k-points, and relaxed only where that promised a gain, the best other state lies 0.1 meV per U higher. The gap depends on the order: in r²SCAN+U and on the same k-points, another state, with opposed spins and no net moment, has a gap that is 0.08 eV wider. The list leaves out the state without moments, which lies at +3078.", "The electrons with a U may settle in several states, and this is the lowest that a search found in this cell."]}}